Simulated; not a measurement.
{"formula": "Y2MgCo9", "space_group": "R3m", "property": "plasma frequency and Fermi velocity", "method": {"name": "r²SCAN", "program": "The DFT code and BoltzTraP2 26.3.1", "known_error": "In our tests on 28 metals, its plasma frequencies missed the measured ones by 13% in the median and were mostly too high, most of all in the magnets Fe and FeSn, at 1.7 and 2.6 times the measured."}, "notes": ["BoltzTraP2 interpolated the bands from 2472 irreducible k-points. The sums over the Fermi surface are at 300 K, without spin–orbit coupling, averaged over magnetic domains. The plasma frequency is Drude's, unscreened. All electrons are taken to have one mean free path λ, which isn't calculated. Correlations that make electrons heavier are left out.", "These are the figures of the magnetic order that is given, and can change much with that order.", "The remaining notes are on the crystal's structure and ground state.", "r²SCAN puts the magnetic metals Cr, Fe and Co too low in energy beside many of their compounds, so one that has been made can seem unstable, most of all where that element is among its competing phases.", "r²SCAN can give a metal moments that are too large, or that the real one lacks, and can choose the wrong order."], "caution": "The crystal's structure or ground state is in some doubt; see the notes after the results.", "structure": {"cell": {"a": 4.987, "c": 23.626}, "sites": [["Y", "3a", 0, 0, 0], ["Y", "3a", 0, 0, 0.1479], ["Mg", "3a", 0, 0, 0.2867], ["Co", "3a", 0, 0, 0.4766], ["Co", "3a", 0, 0, 0.6458], ["Co", "3a", 0, 0, 0.8124], ["Co", "9b", 0.1655, 0.8345, 0.5606], ["Co", "9b", 0.1668, 0.8332, 0.3958]], "relaxed_in": "r²SCAN", "starting_structure": "a guess, made by putting other elements into another crystal's structure, and relaxing or resizing it with learned potentials"}, "values": {"plasma_frequency_eV": 3.14, "rms_fermi_velocity_1e5_m_per_s": 2.85, "resistivity_times_mean_free_path_1e-16_ohm_m2": 17.7, "lowest_plasma_frequency_eV": 3.13, "highest_plasma_frequency_eV": 3.14, "resistivity_times_mean_free_path_along_best_axis_1e-16_ohm_m2": 16.2, "resistivity_times_mean_free_path_along_worst_axis_1e-16_ohm_m2": 21.7, "spin_polarisation_of_current_percent": 55}, "ground_state": {"method": "r²SCAN", "program": "dft", "energy_above_hull_meV_per_atom": 15, "magnetic_order": "ferromagnetic"}, "notes_on_the_results": {"notes": ["The plasma frequency is 3.14 eV in the ab plane and 3.13 along c, with a root mean square of 3.14.", "The resistivity times λ is 16.2 × 10⁻¹⁶ Ω m² in the ab plane and 21.7 along c, with a harmonic mean of 17.7.", "The mean plasma frequency is 2.76 eV for the majority spin and 1.50 eV for the minority spin, which add in squares. In these sums the two spins have 0.19 and 0.47 states per eV and atom, with root-mean-square velocities of 4.69 and 1.61 × 10⁵ m/s. With one relaxation time, the current's spin polarisation is 55%, in favour of the majority spin.", "The remaining notes are on the crystal's structure and ground state.", "In its magnetic order, a distortion strains the crystal by up to 1.6% and shifts atoms by up to 0.04 Å, which is averaged out in the structure that is given.", "The search for the ground state has two passes, and its times and messages cover both. That descent is used where it ends clearly lower. The competing phases had no such descent, so a magnetic one may have a lower state too, which would raise the crystal against it.", "The filling of the orbitals can lower the symmetry, and so split sites and k-points that would be equivalent. The space group, polarity and names of k-points here are those of the structure with any slight distortion averaged out. To within 0.01 Å, the relaxed atoms themselves have the space group Cm."]}, "run_times": {"this_property": ["r²SCAN single point with band energies, 15 runs (12 atoms, 500 k-points, spin-polarised): from 4.5 min (bands at 141 k-points) to 20 min (bands at 320 k-points) on 4 vCPUs (Intel Xeon), summing to 2.3 h.", "BoltzTraP2, band interpolation and Boltzmann transport, 4 runs (12 atoms): from 14 s (20 bands, 322 irreducible k-points) to 46 s (20 bands, 2,472 irreducible k-points) on 4 vCPUs, summing to 99 s.", "Together these used 9.2 vCPU-hours."]}}